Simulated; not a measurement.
{"formula": "KCa2AcSe4", "space_group": "P2/m", "property": "effective masses", "method": {"name": "r²SCAN+rVV10 without spin–orbit coupling or phonons, as the bare bands' conductivity masses, averaged over each edge's carriers at 300 K", "program": "The DFT code and BoltzTraP2 26.3.1", "known_error": "In our tests against HSE06 with spin–orbit coupling, r²SCAN's mean masses were 8% off for the electrons of 12 semiconductors and 13% off for the holes of nine, which were mostly too light."}, "notes": ["A carrier's mass is the harmonic mean over directions.", "The distance to the next band is the least at one k-point, among the states within 0.1 eV of the edge.", "Spin–orbit coupling on its heavy atoms can change the masses markedly.", "The remaining notes are on the crystal's structure and ground state.", "The gap in r²SCAN+rVV10 is typically 20 to 30% too narrow, by our tests."], "values": {"electron_mass_mₑ": 0.48, "electron_masses_by_direction_mₑ": {"along [101]": 0.32, "along b": 0.34, "along [10−1]": 3.3}, "electron_density_of_states_mass_mₑ": 0.69, "effective_density_of_conduction_states_at_300_K_per_cm3": 1.4e+19, "conduction_bottom_at": "Γ", "distance_to_the_next_conduction_band_eV": 1.61, "hole_mass_mₑ": 0.91, "hole_masses_by_direction_mₑ": {"along [101]": 0.49, "along b": 1.4, "along [10−1]": 1.7}, "hole_density_of_states_mass_mₑ": 0.98, "effective_density_of_valence_states_at_300_K_per_cm3": 2.4e+19, "valence_top_at": "Γ", "distance_to_the_next_valence_band_eV": 0.03}, "structure": {"cell": {"a": 7.491, "b": 4.362, "c": 7.524, "beta": 108.62}, "sites": [["K", "1a", 0, 0, 0], ["Ca", "1f", 0, 0.5, 0.5], ["Ca", "1g", 0.5, 0, 0.5], ["Ac", "1e", 0.5, 0.5, 0], ["Se", "2m", 0.2512, 0, 0.7354], ["Se", "2n", 0.2669, 0.5, 0.2728]], "relaxed_in": "r²SCAN+rVV10", "starting_structure": "a calculated one from the Alexandria database"}, "ground_state": {"method": "r²SCAN+rVV10", "program": "dft", "energy_above_hull_meV_per_atom": 55, "magnetic_order": "none"}, "run_times": {"this_property": ["r²SCAN+rVV10 single point with band energies, 5 runs (8 atoms, 48 k-points): from 15 s (bands at 72 k-points) to 35 s (bands at 248 k-points) on 16 vCPUs (Intel Xeon), summing to 2.4 min.", "r²SCAN+rVV10 single point with band energies (8 atoms, 48 k-points, bands at 43 k-points): 32 s on 4 vCPUs (Intel Xeon).", "BoltzTraP2, band interpolation and Boltzmann transport (8 atoms, 5 bands, 594 irreducible k-points): 23 s on 4 vCPUs (Intel Xeon).", "Together these used 42 vCPU-minutes."]}}